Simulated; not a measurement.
{"formula": "TlGaS2", "space_group": "C2/c", "property": "electric field gradients and quadrupole couplings", "method": {"name": "r²SCAN+rVV10", "program": "dft", "known_error": "In our tests on 74 crystals, 83 quadrupole couplings of various elements lay typically 10% from the measured ones, and within 25% four times in five, though small ones can be far off."}, "notes": ["The gradients are for atoms at rest. Vzz is the tensor's principal value of largest size. A coupling is the size of eQVzz/h, for the isotope's tabulated quadrupole moment Q (Stone, IAEA, INDC(NDS)-0833, 2021). A site's number counts its element's sites in the structure's order.", "Spin–orbit coupling is left out, which can move the gradients at and beside Tl. In our tests it moved some heavy elements' by next to nothing, and Bi's in Bi₂Se₃ by over half.", "We haven't compared a gradient at Tl1 and Tl2 with measurement, so the known error doesn't cover it.", "The remaining notes are on the crystal's structure and ground state.", "The gap in r²SCAN+rVV10 is typically 20 to 30% too narrow, by our tests.", "With spin–orbit coupling a gap in r²SCAN+rVV10 is usually too narrow, so it needn't be nearer the real one than the gap without."], "caution": "Some of these results are doubtful; see the notes after them.", "structure": {"cell": {"a": 10.28, "b": 10.277, "c": 15.132, "beta": 99.93}, "sites": [["Tl", "8f", 0.0369, 0.1885, 0.3901], ["Tl", "8f", 0.2157, 0.439, 0.1146], ["Ga", "8f", 0.102, 0.1883, 0.6631], ["Ga", "8f", 0.1456, 0.4357, 0.838], ["S", "4e", 0, 0.4313, 0.25], ["S", "4e", 0, 0.9453, 0.25], ["S", "8f", 0.0443, 0.3123, 0.9306], ["S", "8f", 0.2057, 0.0633, 0.5722], ["S", "8f", 0.2427, 0.1885, 0.2487]], "relaxed_in": "r²SCAN+rVV10", "starting_structure": "a calculated one from the Materials Project"}, "values": {"sites": {"Tl1": {"Vzz_1e21_V_per_m2": -3.91, "asymmetry": 0.39}, "Tl2": {"Vzz_1e21_V_per_m2": -2.81, "asymmetry": 0.31}, "Ga1": {"Vzz_1e21_V_per_m2": -0.56, "asymmetry": 0.58, "Vzz_axis": "at 12° to its shortest bond (to S)", "isotope": "69Ga", "quadrupole_coupling_size_MHz": 2.3, "highest_NQR_line_MHz": 1.21}, "Ga2": {"Vzz_1e21_V_per_m2": -0.52, "asymmetry": 0.85, "Vzz_axis": "towards a neighbouring S", "isotope": "69Ga", "quadrupole_coupling_size_MHz": 2.17, "highest_NQR_line_MHz": 1.21}, "S1": {"Vzz_1e21_V_per_m2": -7.48, "asymmetry": 0.82, "isotope": "33S", "quadrupole_coupling_size_MHz": 12.6, "highest_NQR_line_MHz": 6.95}, "S2": {"Vzz_1e21_V_per_m2": -7.57, "asymmetry": 0.8, "isotope": "33S", "quadrupole_coupling_size_MHz": 12.7, "highest_NQR_line_MHz": 6.99}, "S3": {"Vzz_1e21_V_per_m2": -10.7, "asymmetry": 0.5, "isotope": "33S", "quadrupole_coupling_size_MHz": 18.0, "highest_NQR_line_MHz": 9.37}, "S4": {"Vzz_1e21_V_per_m2": -9.94, "asymmetry": 0.69, "isotope": "33S", "quadrupole_coupling_size_MHz": 16.7, "highest_NQR_line_MHz": 8.98}, "S5": {"Vzz_1e21_V_per_m2": -7.52, "asymmetry": 0.81, "isotope": "33S", "quadrupole_coupling_size_MHz": 12.6, "highest_NQR_line_MHz": 6.97}}}, "ground_state": {"method": "r²SCAN+rVV10", "program": "dft", "energy_above_hull_meV_per_atom": 0, "magnetic_order": "none"}, "notes_on_the_results": {"notes": ["By Löwdin's projections, Ga1's p orbital along the axis of Vzz holds 0.57 electrons, and the two across it 0.57 each on average; Ga2's p orbital along the axis of Vzz holds 0.57 electrons, and the two across it 0.57 each on average. These counts move charge from anions to cations, so they compare only between sites with like neighbours, and to about 0.03 electron. In our tests an imbalance of under 0.2 electron followed the gradient poorly.", "Where the asymmetry is near 1, Vzz's sign and axis say little.", "The remaining notes are on the crystal's structure and ground state.", "Learned potentials relaxed some other structures of this formula and put them higher, and DFT didn't calculate them, so one may still be lower.", "The ground state's band edges weren't searched for again with spin–orbit coupling, so its gap with that may be too wide."]}, "run_times": {"this_property": ["r²SCAN+rVV10 single point with electric field gradients (32 atoms, 48 k-points): 25 s on 16 vCPUs (AMD EPYC).", "r²SCAN+rVV10 single point (32 atoms, 48 k-points): 38 s on 16 vCPUs (AMD EPYC).", "Together these used 17 vCPU-minutes."]}}